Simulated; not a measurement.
{"formula": "ZnCoF4", "space_group": "C2/c", "property": "band gap", "method": {"name": "HSE06, without phonons or spin–orbit coupling", "program": "dft", "known_error": "In our tests on 44 magnetic insulators of 3d metals, HSE06 missed the measured gap, mostly an edge of absorption, by 0.7 eV on average, and was usually too wide."}, "notes": ["Whether the gap is direct is judged in the zone of the magnetic cell, which is twice as large as the crystal's primitive cell and folds its bands.", "Excitations within a partly filled d shell can absorb light far below this gap.", "The remaining notes are on the crystal's structure and ground state.", "r²SCAN+U can choose the wrong magnetic order, or give one to a crystal that really has none."], "caution": "The crystal's structure or ground state is in some doubt; see the notes after the results.", "structure": {"cell": {"a": 10.962, "b": 5.178, "c": 5.006, "beta": 112.91}, "sites": [["Zn", "4e", 0, 0.2149, 0.25], ["Co", "4c", 0.25, 0.25, 0], ["F", "8f", 0.1134, 0.0735, 0.6562], ["F", "8f", 0.1383, 0.4285, 0.2032]], "relaxed_in": "r²SCAN+U (U = 2.3 eV on Co)", "starting_structure": "a calculated one from the Alexandria database"}, "values": {"band_gap_eV": 4.92, "gap_type": "indirect", "least_direct_gap_eV": 4.97, "sizes_of_the_largest_moments_within_atomic_spheres_μB": {"Co": 2.65}}, "ground_state": {"method": "r²SCAN+U", "program": "dft", "energy_above_hull_meV_per_atom": 68, "band_gap_eV": 3.93, "magnetic_order": "antiferromagnetic"}, "notes_on_the_results": {"notes": ["The remaining notes are on the crystal's structure and ground state.", "The crystal's relaxation moved far from the starting structure.", "Another structure of this formula, one from Alexandria in space group P2_1/c, lies 68 meV per atom below the crystal."]}, "run_times": {"this_property": ["HSE06 single point with band energies (24 atoms, 24 k-points, bands at 4 k-points, spin-polarised): 79 s on 16 vCPUs (Intel Xeon)."]}}